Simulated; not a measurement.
{"formula": "C12H16O7", "space_group": "P-1", "property": "refractive index and optical absorption", "method": {"name": "r²SCAN+rVV10 by independent particles, moved to HSE06's gap, without excitons, local fields, phonons or spin–orbit coupling", "program": "dft", "known_error": "In our tests on three crystals of molecules or rare-gas atoms the refractive index was 6 to 9% too high, partly because their relaxed cells are denser than the measured ones."}, "notes": ["The onsets rest on HSE06's gap, which is too narrow in such crystals, and leave out excitons, which lower a real edge and so take back much of that error, or reverse it. In our two tests, that gap lay 0.3 and 0.4 eV above the measured edge of absorption.", "The remaining notes are on the crystal's structure and ground state.", "In a crystal of molecules, the gap in r²SCAN+rVV10 was typically 35 to 45% narrower than by G₀W₀ in our tests."], "values": {"refractive_index_at_long_wavelengths": 1.58, "electronic_permittivity": 2.49, "refractive_index_at_589_nm": 1.59, "refractive_index_at_589_nm_by_polarisation": {"at 52° from b": 1.56, "at 41° from c": 1.59, "at 49° from c": 1.62}, "birefringence_at_long_wavelengths": 0.051, "birefringence_at_589_nm": 0.052, "abbe_number": 62, "onset_of_direct_absorption_at_1_per_μm_eV": 5.15, "onset_above_band_gap_eV": 0.03, "onset_of_direct_absorption_at_10_per_μm_eV": 6.35, "direct_absorption_at_589_nm_per_μm": 0, "efficiency_of_an_ideal_solar_cell_0.5_μm_thick_by_direct_absorption_percent": 0.0}, "structure": {"cell": {"a": 8.037, "b": 8.669, "c": 10.052, "alpha": 69.32, "beta": 77.13, "gamma": 68.93}, "sites": [["C", "2i", 0.048, 0.2214, 0.0566], ["C", "2i", 0.0502, 0.9236, 0.712], ["C", "2i", 0.0866, 0.7138, 0.0501], ["C", "2i", 0.1422, 0.7251, 0.753], ["C", "2i", 0.1816, 0.647, 0.6321], ["C", "2i", 0.1785, 0.0311, 0.6492], ["C", "2i", 0.2369, 0.2108, 0.9901], ["C", "2i", 0.2683, 0.2313, 0.4414], ["C", "2i", 0.2767, 0.6987, 0.9736], ["C", "2i", 0.3109, 0.6748, 0.3931], ["C", "2i", 0.3106, 0.6674, 0.8307], ["C", "2i", 0.4196, 0.7804, 0.2835], ["H", "2i", 0.0455, 0.041, 0.364], ["H", "2i", 0.0495, 0.8031, 0.1133], ["H", "2i", 0.077, 0.5882, 0.1216], ["H", "2i", 0.1854, 0.6898, 0.3574], ["H", "2i", 0.2388, 0.3366, 0.9145], ["H", "2i", 0.2296, 0.2938, 0.3336], ["H", "2i", 0.2844, 0.1167, 0.9306], ["H", "2i", 0.248, 0.3269, 0.4951], ["H", "2i", 0.3247, 0.1738, 0.0722], ["H", "2i", 0.3035, 0.8221, 0.9474], ["H", "2i", 0.3482, 0.9186, 0.2617], ["H", "2i", 0.3782, 0.5993, 0.0405], ["H", "2i", 0.3855, 0.5371, 0.4253], ["H", "2i", 0.407, 0.1479, 0.4402], ["H", "2i", 0.4434, 0.7481, 0.1841], ["H", "2i", 0.4513, 0.2457, 0.6817], ["O", "2i", 0.0396, 0.0535, 0.1551], ["O", "2i", 0.0073, 0.6675, 0.8548], ["O", "2i", 0.1444, 0.5204, 0.6412], ["O", "2i", 0.1493, 0.1277, 0.5153], ["O", "2i", 0.2647, 0.7362, 0.5183], ["O", "2i", 0.2924, 0.0279, 0.7118], ["O", "2i", 0.4582, 0.6008, 0.7776]], "relaxed_in": "r²SCAN+rVV10", "starting_structure": "a measured one from the Crystallography Open Database"}, "ground_state": {"method": "r²SCAN+rVV10", "program": "dft", "energy_above_hull_meV_per_atom": 227, "magnetic_order": "none"}, "notes_on_the_results": {"notes": ["Every transition is moved up by 1.35 eV, which makes the least direct gap 5.15 eV, as in HSE06. The band gap in HSE06 is 5.12 eV, and without phonons nothing is absorbed between the two.", "The transition across r²SCAN+rVV10's least direct gap, at Γ, is weak: its Kane energy 2|p|²/m is 0.03 eV, as a mean over polarisations. The first transition at that point whose mean Kane energy is 1 eV or more lies 2.82 eV higher.", "Some polarisation reaches 1 per μm at 5.15 eV, and each has done so by 5.91 eV. But they don't all reach it at once until 6.42 eV.", "Up to 12 eV, the mean ε₂, smoothed by 0.1 eV, has peaks of 0.30 at 6.4 eV, 0.45 at 7.1 eV and 1.9 at 7.9 eV.", "The remaining notes are on the crystal's structure and ground state.", "Its volume ends 11% smaller than in the measured structure from which it began. The calculation leaves out thermal and zero-point expansion."]}, "run_times": {"this_property": ["HSE06 single point with band energies (70 atoms, 12 k-points, bands at 6 k-points): 53 s on 32 vCPUs (Intel Xeon).", "r²SCAN+rVV10 single point with independent-particle optics (70 atoms, 36 k-points, 262 bands, k·p interpolation between the k-points): 32 s on 16 vCPUs (AMD EPYC).", "r²SCAN+rVV10 single point with independent-particle optics (70 atoms, 36 k-points, 1 k-point for the optics, 101 empty bands): 63 s on 16 vCPUs (Intel Xeon).", "Together these used 54 vCPU-minutes."]}}